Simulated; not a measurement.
{"material": "ZrO2 with Sr on 3.12% of the cation sites and compensating vacancies on 1.56% of the O sites, as a (111) film at -1% biaxial strain", "series": ["Fluorite oxides with 1 Sr on cation sites and 1 anion vacancy, in a cell of 32 formula units, as a (111) film at -1% strain: the host changes", "ZrO2 with 1 Sr on cation sites and 1 anion vacancy, in a cell of 32 formula units, as a (111) film: the strain changes", "ZrO2 with 1 X on cation sites and 1 anion vacancy, in a cell of 32 formula units, as a (111) film at -1% strain: the element X changes"], "method": "Plane-wave PAW DFT in our DFT code, with static nuclei, in a neutral periodic cell of 32 formula units, Zr31SrO63. Structures were searched with the learned potential PET-MAD, which also proposed the steps, and relaxed on r²SCAN+rVV10's forces at the k-point (¼, ¼, ¼). Values in r²SCAN, PBEsol and LDA are each relaxed again in that functional, on its own lattice, and HSE06's are single points on the r²SCAN+rVV10 structures. Energies, gaps and charges are taken on four k-points that include Γ, after a search for lower electronic states, which also tries spin in the main method, and in the others if the gap is narrow. A gap is between the last filled and the first empty level there, a defect's included. The smooth cutoff is centred at 570 eV, or 510 eV in HSE06. The film is a bulk cell with no surfaces, whose plane is held at this strain from the same composition's stress-free polar phase (positive is tensile). It can stretch and shear out of that plane. The polar phase's long axis is a, its polar and spacer layers alternate along b, and its polar axis is c. Space groups are those of the pure oxides. The starting state was tested for a plateau by relaxing its atoms further, towards 0.001 eV/Å, and then its cell if they moved, and any fall of over 0.5 meV per formula unit was kept. The reversed states and any minimum on a route weren't tested so. The cations are in one fixed quasi-random arrangement. Coordinations are Hoppe's effective ones, with their weighted bond lengths. The dopants' and vacancies' sites aren't searched again in the reversed state, so it can differ in energy. Uniform reversal is a climbing elastic band on which the rows of anions along c are held in step, as is the ions' net shift along a and b. The atoms are otherwise free. A barrier is its top over the starting state. That top wasn't tested for a second unstable direction, so a lower way may lie beside it. The polarisation is half the charge that a reversal moves along c, by Berry phases. Those phases, and the images' and the reversed state's energies, are at (¼, ¼, ¼). The steepest slope is the field along c at which the band's own path would run downhill throughout. Nothing is relaxed in a field, so it only estimates the intrinsic coercive field. Real films switch by nuclei and moving walls, at lower fields. The free path holds no atoms, and its barrier depends on the cell's size. It was searched with PET-MAD, on which its way between the saddles rests. The other methods have only the saddle that is highest in the main one.", "known_errors": ["The checks against measurements give mean differences, for r²SCAN+rVV10 unless another method is named. Our marks were set beforehand. A value's is in brackets, and changes between compositions or stresses have to be within 50% of their size, with 80% going the right way.", "The polarisation by the tetragonal route, against spontaneous ones inferred from Y-doped HfO2 films: 12% off on 3 values (mark 20%). This met our marks.", "That polarisation, against √3 times the remanent one of (111) HfO2 films with Ce, Y or Zr: 2.1 times as large on 5 values (mark 20%); the changes are 46% off; 2 of 2 go the right way. This missed our marks. A remanent value counts only the part of a film that is polar and switches.", "The steepest slope of a uniform reversal's energy against its polarisation, on the route where it's least, against the coercive fields along c of (111) HfO2 films with Ce, Y or Zr: 7.7 times as large on 5 values (mark 50%). This missed our marks. Films switch by nuclei and moving walls.", "Barriers have no measured values. Other dopants weren't checked, nor the effects of vacancies or strain.", "VASP's r²SCAN+rVV10 differs by 4% on 22 barriers (of 74 meV per formula unit on average).", "In undoped crystals, on 24 barriers (of 106 meV per formula unit on average), the differences from the RPA are 5% for r²SCAN+rVV10, 7% for r²SCAN, 5% for PBEsol, 9% for LDA and 12% for HSE06.", "The free path is searched twice, the second time harder, and the lower sound one is kept. ", "Our DFT code warns that the Berry phases' mesh is coarse, but 2×2×4 k-points changed 15 polarisations by 0.3% at most.", "Another quasi-random arrangement of the dopants changed 48 uniform barriers by 11% on average, and 37 meV per formula unit at most."], "starting_state": {"r²SCAN+rVV10": {"a_b_c_A": [5.259, 5.048, 5.088], "angles_deg": [89.3, 89.3, 89.3], "volume_per_cation_site_A3": 33.76, "by_element": {"Sr": {"coordination": 6.3, "bond_A": 2.436, "bader_charge_e": 1.59}, "Zr": {"coordination": 6.7, "bond_A": 2.137, "bader_charge_e": 2.68}, "O": {"coordination": 3.4, "bond_A": 2.138, "bader_charge_e": -1.35}}, "mean_anion_shifts_from_fluorite_A": {"tetragonal_along_a": 0.348, "polar_along_c": 0.289, "antipolar_along_c": 0.284}, "mean_stress_in_the_plane_GPa": -3.7}, "gap_eV": {"r²SCAN+rVV10": 3.97, "HSE06": 5.08}}, "uniform_reversal": {"by the tetragonal structure": {"motion": "The threefold oxygens go back through their fluorite sites, and the same layers end polar.", "barrier_meV_per_formula_unit": {"r²SCAN+rVV10": 44.2, "r²SCAN": 41.9, "PBEsol": 41.2, "LDA": 38.7, "HSE06": 38.6}, "polarisation_uC_per_cm2": {"r²SCAN+rVV10": 50.3, "r²SCAN": 48.5, "PBEsol": 50.9, "LDA": 52.4}, "steepest_slope_as_a_field_there_and_back_MV_per_cm": {"r²SCAN+rVV10": [8.5, 4.7], "r²SCAN": [8.4, 4.8], "PBEsol": [8.0, 4.9], "LDA": [7.9, 7.1]}, "reversed_state's_energy_meV_per_formula_unit": {"r²SCAN+rVV10": 31.5, "r²SCAN": 29.3, "PBEsol": 27.8, "LDA": 29.1}, "r²SCAN+rVV10": {"tetragonal_minimum": "yes", "polarisation_normal_to_the_film_uC_per_cm2": 29.7, "anions'_mean_travel_against_the_cations_A": 0.545, "effective_charge_of_an_anion_over_that_travel_e": -1.98, "images": {"charge_switched_uC_per_cm2": [0.0, 6.7, 13.4, 20.2, 26.8, 37.6, 47.1, 59.3, 70.4, 81.4, 87.4, 94.1, 100.7], "energy_meV_per_formula_unit": [0.0, 5.7, 17.3, 27.0, 30.2, 23.8, 17.6, 24.1, 37.1, 44.2, 41.9, 35.6, 31.5], "largest_force_left_eV_per_A": 0.03}}, "top": {"r²SCAN+rVV10": {"a_b_c_A": [5.246, 5.073, 5.101], "angles_deg": [88.8, 89.3, 89.2], "volume_per_cation_site_A3": 33.93, "by_element": {"Sr": {"coordination": 6.5, "bond_A": 2.391, "bader_charge_e": 1.58}, "Zr": {"coordination": 6.4, "bond_A": 2.13, "bader_charge_e": 2.69}, "O": {"coordination": 3.2, "bond_A": 2.134, "bader_charge_e": -1.35}}, "mean_anion_shifts_from_fluorite_A": {"tetragonal_along_a": 0.302, "polar_along_c": -0.146, "antipolar_along_c": -0.123}, "mean_stress_in_the_plane_GPa": -4.1}, "gap_eV": {"r²SCAN+rVV10": 4.09, "HSE06": 5.2}}}, "with the layers changing roles": {"motion": "The spacer layers turn polar as the polar ones turn into spacers. Halfway is the Pbcn structure, or the tetragonal one where the antipolar shift vanishes.", "barrier_meV_per_formula_unit": {"r²SCAN+rVV10": 46.2, "r²SCAN": 42.4, "PBEsol": 43.6, "LDA": 44.1, "HSE06": 40.7}, "polarisation_uC_per_cm2": {"r²SCAN+rVV10": 50.5, "r²SCAN": 48.3, "PBEsol": 51.0, "LDA": 53.1}, "steepest_slope_as_a_field_there_and_back_MV_per_cm": {"r²SCAN+rVV10": [8.7, 5.9], "r²SCAN": [8.3, 5.5], "PBEsol": [8.4, 5.6], "LDA": [8.8, 6.0]}, "reversed_state's_energy_meV_per_formula_unit": {"r²SCAN+rVV10": 27.6, "r²SCAN": 25.2, "PBEsol": 26.3, "LDA": 29.1}, "antipolar_shift_near_halfway_A": {"r²SCAN+rVV10": 0.02, "r²SCAN": 0.02, "PBEsol": 0.02, "LDA": 0.01}, "r²SCAN+rVV10": {"polarisation_normal_to_the_film_uC_per_cm2": 29.8, "anions'_mean_travel_against_the_cations_A": 0.549, "effective_charge_of_an_anion_over_that_travel_e": -1.97, "images": {"charge_switched_uC_per_cm2": [0.0, 8.6, 17.8, 27.1, 35.9, 44.5, 51.5, 58.4, 65.6, 72.2, 78.8, 91.2, 101.1], "energy_meV_per_formula_unit": [0.0, 8.5, 24.7, 34.2, 32.6, 26.7, 24.2, 27.0, 35.2, 43.0, 46.1, 36.1, 27.6], "largest_force_left_eV_per_A": 0.04}}, "top": {"r²SCAN+rVV10": {"a_b_c_A": [5.25, 5.079, 5.105], "angles_deg": [88.7, 89.2, 89.1], "volume_per_cation_site_A3": 34.02, "by_element": {"Sr": {"coordination": 6.6, "bond_A": 2.416, "bader_charge_e": 1.59}, "Zr": {"coordination": 6.3, "bond_A": 2.128, "bader_charge_e": 2.69}, "O": {"coordination": 3.2, "bond_A": 2.133, "bader_charge_e": -1.35}}, "mean_anion_shifts_from_fluorite_A": {"tetragonal_along_a": 0.305, "polar_along_c": -0.13, "antipolar_along_c": 0.133}, "mean_stress_in_the_plane_GPa": -3.5}, "gap_eV": {"r²SCAN+rVV10": 4.11, "HSE06": 5.22}}}, "across the cation planes": {"motion": "The threefold oxygens go on through a plane of cations, by the Pbcm structure. That moves charge the opposite way to the other two routes.", "barrier_meV_per_formula_unit": {"r²SCAN+rVV10": 123.1, "r²SCAN": 134.4, "PBEsol": 127.6, "LDA": 125.6, "HSE06": 153.3}, "polarisation_uC_per_cm2": {"r²SCAN+rVV10": 63.3, "r²SCAN": 64.6, "PBEsol": 63.5, "LDA": 63.5}, "steepest_slope_as_a_field_there_and_back_MV_per_cm": {"r²SCAN+rVV10": [15.1, 14.5], "r²SCAN": [15.5, 15.2], "PBEsol": [15.6, 15.1], "LDA": [16.5, 15.5]}, "reversed_state's_energy_meV_per_formula_unit": {"r²SCAN+rVV10": -0.6, "r²SCAN": -0.4, "PBEsol": -0.5, "LDA": -0.7}, "r²SCAN+rVV10": {"polarisation_normal_to_the_film_uC_per_cm2": 37.3, "anions'_mean_travel_against_the_cations_A": 0.673, "effective_charge_of_an_anion_over_that_travel_e": -2.01, "images": {"charge_switched_uC_per_cm2": [0.0, 7.9, 18.1, 30.8, 45.8, 62.6, 80.4, 96.4, 109.3, 119.2, 126.6], "energy_meV_per_formula_unit": [0.0, 6.9, 30.9, 70.5, 107.6, 122.8, 106.5, 68.7, 29.6, 5.8, -0.6], "largest_force_left_eV_per_A": 0.07}}, "top": {"r²SCAN+rVV10": {"a_b_c_A": [5.288, 5.001, 5.022], "angles_deg": [90.5, 89.7, 89.5], "volume_per_cation_site_A3": 33.2, "by_element": {"Sr": {"coordination": 6.0, "bond_A": 2.447, "bader_charge_e": 1.59}, "Zr": {"coordination": 6.0, "bond_A": 2.121, "bader_charge_e": 2.67}, "O": {"coordination": 3.0, "bond_A": 2.111, "bader_charge_e": -1.34}}, "mean_anion_shifts_from_fluorite_A": {"tetragonal_along_a": 0.358, "polar_along_c": 0.613, "antipolar_along_c": 0.613}, "mean_stress_in_the_plane_GPa": -2.1}, "gap_eV": {"r²SCAN+rVV10": 3.81, "HSE06": 4.88}}}}, "easiest_uniform_route": {"r²SCAN+rVV10": "by the tetragonal structure or with the layers changing roles (within 2 meV)", "r²SCAN": "by the tetragonal structure or with the layers changing roles (within 2 meV)", "PBEsol": "by the tetragonal structure", "LDA": "by the tetragonal structure", "HSE06": "by the tetragonal structure"}, "lowest_free_path_found": {"search": "PET-MAD relaxed 14 paths, towards 3 reversed states. The one that was kept, by its r²SCAN+rVV10 top, began as the route by the tetragonal structure, taken as a moving front. It has 2 high summits in PET-MAD, of which r²SCAN+rVV10 refined 1.", "barrier_meV_per_formula_unit": {"r²SCAN+rVV10": 35.2, "r²SCAN": 33.2, "PBEsol": 32.2, "LDA": 30.5, "HSE06": 30.7}, "r²SCAN+rVV10": {"barrier_eV_per_cell": 1.13, "barrier_over_the_lowest_uniform_one": 0.8, "rows_of_oxygen_at_the_top": {"under a fifth of the way": 0, "on their way": 2, "over four fifths of the way": 6}}, "top": {"r²SCAN+rVV10": {"a_b_c_A": [5.234, 5.075, 5.098], "angles_deg": [88.9, 89.5, 89.3], "volume_per_cation_site_A3": 33.84, "by_element": {"Sr": {"coordination": 6.5, "bond_A": 2.399, "bader_charge_e": 1.58}, "Zr": {"coordination": 6.5, "bond_A": 2.134, "bader_charge_e": 2.69}, "O": {"coordination": 3.3, "bond_A": 2.137, "bader_charge_e": -1.35}}, "mean_anion_shifts_from_fluorite_A": {"tetragonal_along_a": 0.308, "polar_along_c": -0.178, "antipolar_along_c": -0.152}, "mean_stress_in_the_plane_GPa": -4.3}, "gap_eV": {"r²SCAN+rVV10": 4.19, "HSE06": 5.3}}}, "changes": {"from": "ZrO2 with Sr on 3.12% of the cation sites and compensating vacancies on 1.56% of the O sites, as a (111) film at 0% biaxial strain", "the barrier to uniform reversal by the tetragonal structure, in meV per formula unit": {"r²SCAN+rVV10": 4.5, "r²SCAN": 4.1, "PBEsol": 3.6, "LDA": 3.7, "HSE06": 2.6, "methods_agree_on_the_sign": "yes"}, "the barrier to uniform reversal with the layers changing roles, in meV per formula unit": {"r²SCAN+rVV10": 0.3, "r²SCAN": -1.2, "PBEsol": -0.6, "LDA": 1.3, "HSE06": -1.9, "methods_agree_on_the_sign": "too close to tell"}, "the barrier to uniform reversal across the cation planes, in meV per formula unit": {"r²SCAN+rVV10": -6.4, "r²SCAN": -5.7, "PBEsol": -5.3, "LDA": -6.9, "HSE06": -5.3, "methods_agree_on_the_sign": "yes"}, "the barrier on the lowest free path found, in meV per formula unit": {"r²SCAN+rVV10": 3.4, "r²SCAN": 2.6, "PBEsol": 2.4, "HSE06": 1.9, "methods_agree_on_the_sign": "too close to tell among these, but there is no value in LDA", "note": "The other case's record lists a doubt on this."}, "the polarisation that reverses by the tetragonal structure, in μC/cm²": {"r²SCAN+rVV10": 2.0, "r²SCAN": 2.0, "PBEsol": 1.9, "LDA": 1.8, "methods_agree_on_the_sign": "yes"}, "the polarisation that reverses across the cation planes, in μC/cm²": {"r²SCAN+rVV10": -1.2, "r²SCAN": -1.3, "PBEsol": -1.1, "LDA": -1.1, "methods_agree_on_the_sign": "yes"}}, "r²SCAN+rVV10_structure_at_the_top_by_the_tetragonal_structure": {"cell_A": [[10.492, 0.115, 0.091], [0.035, 10.145, 0.091], [0.035, 0.115, 10.201]], "fractional_positions": {"Sr": "0.9915 0.9980 0.0197", "Zr": "0.9945 0.0070 0.5309; 0.0063 0.2379 0.2739; 0.0108 0.2482 0.7783; 0.9911 0.5085 0.0292; 0.9928 0.4966 0.5175; 0.0040 0.7477 0.2810; 0.0241 0.7312 0.7620; 0.2565 0.0049 0.2754; 0.2650 0.0131 0.7842; 0.2385 0.2483 0.0282; 0.2415 0.2479 0.5277; 0.2566 0.5070 0.2805; 0.2698 0.5110 0.7841; 0.2356 0.7459 0.0329; 0.2492 0.7559 0.5253; 0.4910 0.0071 0.0300; 0.4896 0.0060 0.5283; 0.5048 0.2422 0.2776; 0.5100 0.2535 0.7786; 0.4883 0.5104 0.0340; 0.4887 0.5015 0.5236; 0.5084 0.7431 0.2858; 0.5164 0.7470 0.7789; 0.7579 0.0068 0.2813; 0.7469 0.0187 0.7680; 0.7379 0.2438 0.0299; 0.7451 0.2557 0.5244; 0.7591 0.5046 0.2799; 0.7669 0.5120 0.7828; 0.7372 0.7428 0.0404; 0.7529 0.7549 0.5321", "O": "0.1440 0.1207 0.1550; 0.1062 0.1151 0.3997; 0.1463 0.1094 0.6446; 0.1229 0.1297 0.8896; 0.0738 0.3517 0.1183; 0.1592 0.3614 0.3756; 0.0820 0.3522 0.6200; 0.1737 0.3652 0.8721; 0.1385 0.6027 0.1477; 0.1073 0.6180 0.4005; 0.1536 0.6170 0.6513; 0.1178 0.6165 0.9010; 0.0973 0.8432 0.1403; 0.1633 0.8616 0.3776; 0.0916 0.8542 0.6183; 0.1529 0.8640 0.8723; 0.3909 0.1398 0.1509; 0.3548 0.1335 0.4000; 0.3952 0.1407 0.6509; 0.3630 0.1444 0.9021; 0.3277 0.4015 0.1196; 0.4113 0.3910 0.3738; 0.3310 0.3972 0.6234; 0.4271 0.4065 0.8721; 0.3871 0.6433 0.1535; 0.3568 0.6335 0.4003; 0.4068 0.6402 0.6495; 0.3647 0.6468 0.9009; 0.3307 0.9031 0.1150; 0.4104 0.8886 0.3818; 0.3392 0.8959 0.6285; 0.4268 0.9028 0.8690; 0.6365 0.1071 0.1486; 0.6059 0.1158 0.3988; 0.6408 0.1290 0.6452; 0.6061 0.1214 0.8988; 0.5776 0.3523 0.1223; 0.6591 0.3601 0.3748; 0.5862 0.3681 0.6278; 0.6749 0.3606 0.8715; 0.6337 0.6099 0.1600; 0.6095 0.6177 0.4098; 0.6573 0.6330 0.6609; 0.6145 0.6208 0.9090; 0.5776 0.8519 0.1283; 0.6597 0.8612 0.3855; 0.5997 0.8783 0.6405; 0.6912 0.8701 0.8894; 0.8751 0.1488 0.1598; 0.8565 0.1294 0.4064; 0.8944 0.1378 0.6487; 0.8528 0.1390 0.8892; 0.8226 0.4066 0.1096; 0.9090 0.3863 0.3718; 0.8313 0.3990 0.6212; 0.9277 0.4089 0.8642; 0.8904 0.6335 0.1557; 0.8541 0.6310 0.4036; 0.9056 0.6291 0.6457; 0.8691 0.6606 0.8991; 0.8300 0.8803 0.1416; 0.9079 0.8854 0.3917; 0.8532 0.8849 0.6551"}}, "run_times": ["tighter r²SCAN+rVV10 relaxations of the phases in our DFT code, 5 runs (95 atoms): 39 to 154 s each on 8 vCPUs (AMD EPYC, Intel Xeon).", "one route's r²SCAN+rVV10 relaxations and elastic bands in our DFT code, with starts and steps from PET-MAD, 3 runs (95 atoms): 876 to 1,498 s each on 8 vCPUs (Intel Xeon).", "a search for paths with PET-MAD, and its r²SCAN+rVV10 saddles in our DFT code, 2 runs (95 atoms): 1,028 to 1,287 s each on 16 vCPUs (Intel Xeon).", "r²SCAN+rVV10 single points in our DFT code, with a search for lower electronic states and Bader charges (95 atoms): 3,365 s on 8 vCPUs (Intel Xeon).", "the phases, bands and saddle relaxed again in r²SCAN, in our DFT code, with steps from PET-MAD (95 atoms): 3,713 s on 8 vCPUs (Intel Xeon).", "tighter r²SCAN relaxations of the phases in our DFT code (95 atoms): 327 s on 8 vCPUs (Intel Xeon).", "r²SCAN single points in our DFT code, with a search for lower electronic states (95 atoms): 1,069 s on 8 vCPUs (Intel Xeon).", "the phases, bands and saddle relaxed again in PBEsol, in our DFT code, with steps from PET-MAD (95 atoms): 1,775 s on 8 vCPUs (Intel Xeon).", "tighter PBEsol relaxations of the phases in our DFT code (95 atoms): 279 s on 8 vCPUs (Intel Xeon).", "PBEsol single points in our DFT code, with a search for lower electronic states (95 atoms): 210 s on 8 vCPUs (Intel Xeon).", "the phases, bands and saddle relaxed again in LDA, in our DFT code, with steps from PET-MAD (95 atoms): 2,981 s on 8 vCPUs (Intel Xeon).", "tighter LDA relaxations of the phases in our DFT code (95 atoms): 388 s on 8 vCPUs (Intel Xeon).", "LDA single points in our DFT code, with a search for lower electronic states (95 atoms): 215 s on 8 vCPUs (Intel Xeon).", "HSE06 single points in our DFT code, with a search for lower electronic states (95 atoms): 3,791 s on 16 vCPUs (Intel Xeon).", "r²SCAN+rVV10 single points in our DFT code, with a search for lower electronic states and Berry phases (95 atoms): 3,042 s on 8 vCPUs (Intel Xeon).", "r²SCAN single points in our DFT code, with a search for lower electronic states and Berry phases (95 atoms): 1,360 s on 8 vCPUs (AMD EPYC).", "PBEsol single points in our DFT code, with a search for lower electronic states and Berry phases (95 atoms): 1,669 s on 8 vCPUs (Intel Xeon).", "LDA single points in our DFT code, with a search for lower electronic states and Berry phases (95 atoms): 443 s on 8 vCPUs (AMD EPYC).", "HSE06 single points in our DFT code, with a search for lower electronic states (95 atoms): 12 s on one H100."]}